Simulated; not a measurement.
{"material": "amorphous Ge₁₉Sb₅Te₆₆.₉Se₉.₁", "family": "chalcogenide glasses", "design": {"Ge": 19, "As": 0, "Sb": 5, "Si": 0, "Ga": 0, "chalcogens": {"Te": 88, "Se": 12}}, "nominal_atomic_percent": {"Ge": 19, "Sb": 5, "Te": 66.88, "Se": 9.12}, "method": "A learned potential (a NEP fitted to r²SCAN-D3) cooled 16 melts of about 400 atoms from 1400 K at 0.5 K/ps in LAMMPS. The melts were cooled under 0.1 GPa, which was then released. The densities and neighbours are the potential's, at 300 K, over the 16 that stayed amorphous. The mean coordination counts an atom's neighbours, which lie within 1.18 times the sum of the covalent radii. The neighbours are counted in the same way. The rest are means over small cells, which the potential quenched faster. r²SCAN-D3 in the DFT code relaxed the atoms without spin, in a cell whose volume the potential had set, and HSE06 was run on the result. A gap lies between a cell's highest filled and lowest empty levels at Γ. The gap without tail states leaves about four orbitals per hundred atoms out of each band. The formation energy is from the elements' crystals, with no correction. The quench is many orders of magnitude faster than any real melt's, and the glass has no hydrogen or pores, so a deposited film may be denser or lighter. This composition may crystallise or unmix when it is really melted. In tests r²SCAN-D3 lowered the potential's resting cells by 20 to 75 meV/atom, so the potential's structures are approximate.", "check_against_measurements": {"summary": "This method's density was compared with 44 bulk chalcogenide glasses. It was 5% low on average and 12% low at worst, and a change between any two was off by 4.4% (root mean square). Between like glasses of one series it did no better than keeping the volume of an atom constant. The error follows the composition, for a reason that is unchecked. Ge–As–Se glasses with at most 25% Ge and at least 60% Se were 6 to 10% too light and GeS₂ 12%, while selenides with 33 to 40% Ge were within 2%, glasses with Ga within about 3%, and tellurides 0 to 5% too light. The number density is the same quantity over the known mean mass, so it has the same errors. No deposited film was compared, and nor was any gap, formation energy or coordination number.", "properties": {"density": {"bar": "met", "least_change_taken_as_resolved": "13%"}, "number density": {"bar": "met", "least_change_taken_as_resolved": "13%"}}}, "density_g_per_cm3": {"mean": 5.328, "standard_error": 0.008}, "atoms_per_nm3": {"mean": 28.541, "standard_error": 0.042}, "mean_coordination": {"mean": 2.625, "standard_error": 0.009}, "formation_energy_ev_per_atom": {"mean": 0.031, "standard_error": 0.002}, "r2scan_gap_ev": {"mean": 0.531, "standard_error": 0.088}, "r2scan_gap_without_tail_states_ev": {"mean": 0.977, "standard_error": 0.038}, "hse06_gap_ev": {"mean": 0.744, "standard_error": 0.12}, "hse06_gap_without_tail_states_ev": {"mean": 1.302, "standard_error": 0.056}, "each_glass_density_g_per_cm3": [5.346, 5.355, 5.325, 5.282, 5.323, 5.337, 5.317, 5.342, 5.349, 5.288, 5.301, 5.283, 5.333, 5.356, 5.318, 5.4], "neighbours": {"Ge": {"Ge": {"number": 0.125, "distance_angstrom": 2.532}, "Sb": {"number": 0.006, "distance_angstrom": 2.803}, "Se": {"number": 0.789, "distance_angstrom": 2.41}, "Te": {"number": 3.017, "distance_angstrom": 2.66}}, "Sb": {"Ge": {"number": 0.022, "distance_angstrom": 2.803}, "Se": {"number": 0.491, "distance_angstrom": 2.656}, "Te": {"number": 2.916, "distance_angstrom": 2.938}}, "Se": {"Ge": {"number": 1.644, "distance_angstrom": 2.41}, "Sb": {"number": 0.269, "distance_angstrom": 2.656}, "Te": {"number": 0.122, "distance_angstrom": 2.647}}, "Te": {"Ge": {"number": 0.857, "distance_angstrom": 2.66}, "Sb": {"number": 0.218, "distance_angstrom": 2.938}, "Se": {"number": 0.017, "distance_angstrom": 2.647}, "Te": {"number": 1.181, "distance_angstrom": 2.889}}}, "small_cells": {"asked": 6, "relaxed": 6, "with_hse06": 6, "whose_relaxation_ended_early": 0, "with_crystalline_order": 0}, "run_times": ["a learned potential's quench at 0.5 K/ps in LAMMPS, 4 melts to a run, 4 runs (399 to 401 atoms): 7,487 to 7,600 s each on 4 vCPUs (AMD EPYC).", "a learned potential's quench of 6 small cells in LAMMPS (79 atoms): 313 s on 4 vCPUs (AMD EPYC).", "r²SCAN-D3 relaxation, 6 runs (79 to 80 atoms): 140 to 1,309 s each on 16 vCPUs (AMD EPYC, Intel Xeon).", "r²SCAN-D3 single point, 6 runs (79 to 80 atoms): 14 to 25 s each on 16 vCPUs (AMD EPYC, Intel Xeon).", "HSE06 single point, 6 runs (79 to 80 atoms): 35 to 90 s each on 16 vCPUs (AMD EPYC, Intel Xeon)."]}